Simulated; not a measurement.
{"formula": "Te2Se", "space_group": "R3m", "property": "dielectric response", "method": {"name": "r²SCAN perturbation theory for the field, and r²SCAN+rVV10 finite displacements for the vibrations, at 0 K", "program": "dft", "known_error": "In our tests against measurements, in r²SCAN, electronic permittivities of main-group and closed-shell compounds were typically 4% too high (65 crystals), and static ones over 40 were from 6 to 130% too high, the largest worst (8, mostly measured at room temperature)."}, "notes": ["In our tests on crystals that have gaps under 1.5 eV and no Pb or Bi, the electronic permittivity was up to 40% off.", "The indices and the reflectance, at normal incidence, hold well below the gap and above the vibrations, and the polarisability is by Clausius and Mossotti's relation. A single permittivity is a mean over directions, and the single index and the reflectance follow from the mean electronic permittivity. The principal indices are listed lowest first, and the birefringence is their spread.", "Tensors have x along a and y in the plane of a and b, and a Born tensor is that of the atom at its site's listed position, with a row for each direction of the field. An element's sites are numbered in the structure's order.", "The listed frequencies are harmonic, at Γ and transverse, with each degenerate set given once. Stability away from Γ wasn't calculated.", "The static permittivity is for a cell that keeps its shape, so it leaves out any part from a piezoelectric strain.", "The values leave out spin–orbit coupling.", "The remaining notes are on the crystal's structure and ground state.", "Without spin–orbit coupling, a narrow gap in r²SCAN+rVV10 of a compound of Sb, Te, Hg or Tl can be too wide as well as too narrow.", "With spin–orbit coupling a gap in r²SCAN+rVV10 is usually too narrow, so it needn't be nearer the real one than the gap without."], "caution": "Some of these results are doubtful; see the notes after them.", "structure": {"cell": {"a": 4.064, "c": 19.471}, "sites": [["Te", "3a", 0, 0, 0], ["Te", "3a", 0, 0, 0.237], ["Se", "3a", 0, 0, 0.4878]], "relaxed_in": "r²SCAN+rVV10", "starting_structure": "a calculated one from the Open Quantum Materials Database"}, "values": {"static_permittivity": 89.3, "electronic_permittivity": 22.4, "ionic_permittivity": 66.9, "refractive_index": 4.73, "principal_refractive_indices": [3.616, 5.204, 5.204], "birefringence": 1.589, "reflectance_below_the_gap": 0.424, "electronic_polarisability_Å3_per_formula_unit": 19.4, "static_permittivity_tensor": [[127, 0, 0], [0, 127, 0], [0, 0, 13.6]], "electronic_permittivity_tensor": [[27.1, 0, 0], [0, 27.1, 0], [0, 0, 13.1]], "born_charges_e": [{"site": "Te1", "mean": -1.86, "tensor": [[-2.76, 0, 0], [0, -2.76, 0], [0, 0, -0.07]]}, {"site": "Te2", "mean": 6.27, "tensor": [[8.75, 0, 0], [0, 8.75, 0], [0, 0, 1.31]]}, {"site": "Se", "mean": -4.41, "tensor": [[-5.99, 0, 0], [0, -5.99, 0], [0, 0, -1.24]]}], "infrared_active_frequencies_cm-1": [77, 114, 135, 203], "permittivity_that_each_adds": [66.5, 0.18, 0.08, 0.11], "other_optical_frequencies_cm-1": [], "highest_polar_longitudinal_frequency_cm-1": 205}, "ground_state": {"method": "r²SCAN+rVV10", "program": "dft", "energy_above_hull_meV_per_atom": 61, "magnetic_order": "none"}, "notes_on_the_results": {"notes": ["The least direct gap is only 0.83 eV in r²SCAN+rVV10, whose gaps are usually too narrow, so the electronic permittivity and the figures that grow with it may be too large. In our tests r²SCAN's ε∞ was 7% above measurement in GaAs, but 29% in Cu₂O, whose band edge has d states.", "Of the 66.9 that the ions add to the mean permittivity, 66.5 comes from the vibration at 77 cm⁻¹ (kinetic energy 65% Te and 35% Se). The polar vibrations' mean frequency, weighted by what each adds and taken over inverse squares, is 77 cm⁻¹.", "The lowest optical vibration's kinetic energy is 65% Te and 35% Se, and the highest one's 78% Te and 22% Se.", "The remaining notes are on the crystal's structure and ground state.", "The crystal lies 61 meV per atom above another structure of this formula, one from our own calculations in space group C2, whose strongest bonds, judged by their lengths, form chains."]}, "run_times": {"this_property": ["r²SCAN+rVV10 finite-difference Γ-point phonons with their ground state (3 atoms, 256 k-points): 14 s on 16 vCPUs (AMD EPYC).", "r²SCAN DFPT permittivity and Born charges with their ground state (3 atoms, 256 k-points, 2,048-point k-mesh for the density and further k-points of its own for the field's response): 2.5 min on 4 vCPUs (AMD EPYC).", "Together these used 14 vCPU-minutes."]}}